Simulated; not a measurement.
{"formula": "AlCr3VS8", "space_group": "R3m", "property": "surface energy and band edges", "of": {"face": "(0 1 -1 2)", "terminations": ["CrS4, with V at 0.21 Å beneath it as cut", "2 S, with Cr2S2 at 0.14 Å beneath it as cut"]}, "method": {"name": "r²SCAN on a slab", "program": "dft"}, "notes": ["The cut breaks 6.2 Cr–S (2.45 to 2.47 Å) and 2.1 V–S (2.58 Å) bonds per nm², for the two new faces together.", "The slab's two sides differ, so its energy and stress are their means, and any pair of numbers is in the order of the terminations.", "The slab is bare and stoichiometric. A learned potential (PET-OMat) chose its cut.", "The remaining notes are on the crystal's structure and ground state.", "r²SCAN can choose the wrong magnetic order, or give one to a crystal that really has none."], "caution": "Some of these results are doubtful; see the notes after them.", "values": {"mean_surface_energy_J_per_m2": null, "ionisation_energy_eV": null, "electron_affinity_eV": null}, "structure": {"cell": {"a": 6.978, "c": 16.875}, "sites": [["Al", "3a", 0, 0, 0], ["Cr", "9b", 0.1568, 0.8432, 0.4587], ["V", "3a", 0, 0, 0.6041], ["S", "3a", 0, 0, 0.3776], ["S", "3a", 0, 0, 0.8659], ["S", "9b", 0.1547, 0.8453, 0.7087], ["S", "9b", 0.1701, 0.8299, 0.2054]], "relaxed_in": "r²SCAN", "starting_structure": "a calculated one, made by putting other elements into a structure from the Materials Project or the Crystallography Open Database and relaxing it with the learned potential PET-OMat", "slab": {"atoms": 130, "thickness_A": 24.5, "surface_cell": {"a": 6.93, "b": 13.94, "gamma": 89.8}}}, "ground_state": {"method": "r²SCAN", "program": "dft", "energy_above_hull_meV_per_atom": 6, "magnetic_order": "antiferromagnetic"}, "notes_on_the_results": {"notes": ["Those differ slightly, which adds to the error of any difference between the runs, and can by itself fail a check.", "As cut, the slab has an electric field inside, from a polar cut or from charge that passes between its sides, and it wasn't relaxed. Another termination of this face needn't have one. Such a field tilts a slab's levels, and makes its energy depend on its thickness. So its figures are unreliable, and none is given as a value.", "The remaining notes are on the crystal's structure and ground state.", "In its magnetic order, a distortion strains the crystal by up to 0.5% and shifts atoms by up to 0.03 Å, which is averaged out in the structure that is given.", "Without a U, the gap in r²SCAN of a compound with moments on an open d shell can be several times too narrow."], "on_the_method": {"known_error": "None applies, since it gives no value."}}, "run_times": {"this_property": ["The learned potential PET-OMat, first guess at the structure, which DFT may not use (26 atoms): 10 s on 4 vCPUs (AMD EPYC).", "The learned potential PET-OMat, screening and relaxations of candidate slabs, 7 runs: from 9 s (at most 96 atoms) to 4.5 min (at most 200 atoms, 4 faces) on 16 vCPUs (AMD EPYC), summing to 17 min.", "r²SCAN single point, 16 runs (spin-polarised): from 38 s (78 atoms, 4 k-points, cell with vacuum) to 20 min (208 atoms, 6 k-points, cell with vacuum) on 16 vCPUs, summing to 89 min.", "r²SCAN single point, 2 runs (156 atoms, 20 k-points, spin-polarised, cell with vacuum): 13 to 36 min each on 32 vCPUs (Intel Xeon).", "r²SCAN relaxation in a fixed cell (78 atoms, 4 k-points, spin-polarised, cell with vacuum, 9 steps): 38 min on 16 vCPUs (AMD EPYC).", "r²SCAN relaxation in a fixed cell, 4 runs (4 k-points, spin-polarised, cell with vacuum): from 2.6 min (130 atoms, 6 steps) to 8.9 min (130 atoms, 7 steps) on 16 vCPUs (AMD EPYC), summing to 23 min.", "r²SCAN relaxation in a fixed cell, 2 runs (spin-polarised, cell with vacuum): 11 min (156 atoms, 12 k-points, 3 steps) and 17 min (208 atoms, 4 k-points, 7 steps) on 32 vCPUs (Intel Xeon).", "r²SCAN single point with band energies, 4 runs (spin-polarised): from 11 s (26 atoms, 18 k-points, bands at 1 k-point) to 18 min (208 atoms, 6 k-points, bands at 10 k-points, cell with vacuum) on 16 vCPUs (AMD EPYC), summing to 26 min.", "r²SCAN single point with band energies (156 atoms, 20 k-points, bands at 14 k-points, spin-polarised, cell with vacuum): 19 min on 32 vCPUs (Intel Xeon).", "HSE06 single point, 2 runs (spin-polarised): 69 s (26 atoms, 18 k-points) and 12 min (78 atoms, 4 k-points, cell with vacuum) on 16 vCPUs (AMD EPYC).", "HSE06 single point, 2 runs (spin-polarised, cell with vacuum): 12 min (130 atoms, 2 k-points) and 13 min (104 atoms, 4 k-points) on 32 vCPUs (Intel Xeon).", "Together these used 119 vCPU-hours.", "These runs were for 4 cuts of its faces together."]}}